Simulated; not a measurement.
{"formula": "HfSn", "space_group": "P2_13", "property": "surface energy and work function", "of": {"face": "(1 1 0)", "termination": "Sn, with HfSn at 0.75 Å beneath it as cut"}, "method": {"name": "r²SCAN on a slab", "program": "dft", "known_error": "In our r²SCAN tests, work functions were 0.2 eV too low on average and up to 0.7 (37 faces of 16 crystals), and five elements' mean surface energies within 21% of measurement; compounds' are untested."}, "notes": ["The surface stress is rough: in our test on one face of a metal, it went from 0.8 to 1.9 N/m with the mesh and the thickness.", "The cut breaks 22.2 Hf–Sn (2.93 to 3.11 Å), 17.8 Sn–Sn (3.49 Å) and 8.9 Hf–Hf (3.47 Å) bonds per nm², for the two new faces together.", "The slab is bare and stoichiometric. A learned potential (PET-OMat) chose its cut and starting positions, from which r²SCAN relaxed it. A reconstruction may have been missed, and no other thickness was tried.", "The values leave out spin–orbit coupling."], "caution": "Some of these results are doubtful; see the notes after them.", "values": {"surface_energy_J_per_m2": 1.17, "work_function_eV": 4.45, "tensile_surface_stress_averaged_over_directions_N_per_m": 0.7, "outer_atoms_move_out_from_slab_middle_A": {"Sn": 0.02}}, "structure": {"cell": {"a": 5.643}, "sites": [["Hf", "4a", 0.107, 0.107, 0.107], ["Sn", "4a", 0.4066, 0.4066, 0.4066]], "relaxed_in": "r²SCAN", "starting_structure": "a measured one from the Crystallography Open Database", "slab": {"atoms": 24, "thickness_A": 12.0, "surface_cell": {"a": 5.64, "b": 7.98, "gamma": 90.0}}}, "ground_state": {"method": "r²SCAN", "program": "dft", "energy_above_hull_meV_per_atom": 98, "magnetic_order": "none"}, "notes_on_the_results": {"notes": ["Relaxing moves Sn atoms by up to 1.1 Å, so the values are of a face that has rearranged, and may no longer end as it was cut."]}, "run_times": {"this_property": ["The learned potential PET-OMat, first guess at the structure, which DFT may not use (8 atoms): 10 s on 4 vCPUs (AMD EPYC).", "The learned potential PET-OMat, screening and relaxations of candidate slabs, 3 runs (at most 112 atoms): from 42 s (1 face) to 1.9 min (8 faces) on 16 vCPUs, summing to 4.1 min.", "r²SCAN relaxation in a fixed cell, 3 runs (cell with vacuum): from 54 s (32 atoms, 25 k-points, 7 steps) to 12 min (64 atoms, 15 k-points, 8 steps) on 16 vCPUs, summing to 14 min.", "r²SCAN relaxation in a fixed cell (24 atoms, 35 k-points, cell with vacuum, 7 steps): 5.2 min on 4 vCPUs (Intel Xeon 6975P-C).", "r²SCAN single point, 4 runs: from 45 s (24 atoms, 100 k-points, cell with vacuum) to 5.6 min (64 atoms, 28 k-points, cell with vacuum) on 16 vCPUs, summing to 11 min.", "r²SCAN single point, 4 runs: from 91 s (8 atoms, 1,200 k-points) to 2.8 min (8 atoms, 980 k-points) on 4 vCPUs, summing to 8.9 min.", "Together these used 8.7 vCPU-hours.", "These runs were for 4 cuts of its faces together."]}}